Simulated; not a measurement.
{"formula": "Ta2NbCr", "space_group": "P4/mmm", "property": "optical response and colour of a metal", "method": {"name": "r²SCAN", "program": "dft", "known_error": "In our tests on 21 metals, its reflectance near 633 nm missed the measured one by 4 percentage points in the median, but by 19 to 28 in copper, TiN and AuAl₂, and in an earlier test by 38 in VN."}, "notes": ["The spectrum is that of independent particles, without local fields or spin–orbit coupling. The free electrons' damping isn't calculated, but taken as 0.1 eV. The transitions between bands are smeared by 0.1 eV, and their lifetimes, which would smooth peaks and dips, are left out.", "A reflectance is a flat surface's at normal incidence, and the colour is that of its mirror reflection in daylight. They and ε are means over polarisations. The film is free-standing and has that mean ε, and the sunlight is AM1.5G. The sphere is far smaller than the wavelength, and a value for a range is a mean over photon energy.", "These are the figures of the magnetic order that is given, and can change much with that order. The plasma energy and colour can be far off if the moments are false.", "The lowest plasmon is taken as the first energy at which ε₁ rises through zero with an ε₂ under 2, or under 5 if that zero is sharp. The strongest peak of energy loss can lie far higher. Over 8 eV ε₁ often grazes zero, so the plasmon can be many eV wide, and another zero could have counted. Its energy hasn't been tested against measurement.", "The remaining notes are on the crystal's structure and ground state.", "r²SCAN puts the magnetic metals Cr, Fe and Co too low in energy beside many of their compounds, so one that has been made can seem unstable, most of all where that element is among its competing phases.", "r²SCAN can give a metal moments that are too large, or that the real one lacks, and can choose the wrong order."], "caution": "The crystal's structure or ground state is in some doubt; see the notes after the results.", "values": {"unscreened_plasma_energy_of_free_electrons_eV": 6.43, "least_unscreened_plasma_energy_over_polarisations_eV": 4.76, "polarisation_of_plasmon_and_onset": "across c", "lowest_plasmon_eV": 21.7, "interband_onset_eV": null, "reflectance_percent": {"450 nm": 53, "550 nm": 53, "633 nm": 56, "650 nm": 57}, "permittivity_at_633_nm": {"ε1": -2.0, "ε2": 20}, "interband_ε2": {"0.5 eV": 60, "0.75 eV": 41, "1 eV": 34, "1.25 eV": 26, "1.5 eV": 22, "2 eV": 19, "3 eV": 20, "5 eV": 16}, "plasmonic_quality_−ε1/ε2_at_633_nm": 0.1, "colour_CIELAB": {"L*": 78, "a*": 1, "b*": 0, "C*": 2}, "sunlight_absorbed_by_an_opaque_piece_percent": 35, "daylight_through_a_10_nm_film_percent": 22, "width_of_hyperbolic_range_eV": 0.0, "absorption_of_a_small_sphere_in_water_um2_per_um3": {"400 to 700 nm": 12, "700 to 1350 nm": 4.7}, "mean_interband_ε2_from_800_to_2500_nm": 34}, "structure": {"cell": {"a": 3.17, "c": 6.531}, "sites": [["Ta", "2g", 0, 0, 0.269], ["Nb", "1c", 0.5, 0.5, 0], ["Cr", "1d", 0.5, 0.5, 0.5]], "relaxed_in": "r²SCAN", "starting_structure": "a calculated one from the Alexandria database"}, "ground_state": {"method": "r²SCAN", "program": "dft", "energy_above_hull_meV_per_atom": 89, "magnetic_order": "antiferromagnetic", "kind_of_order_is_decided_in_this_method": false}, "notes_on_the_results": {"notes": ["The free electrons' plasma energy is 6.43 eV (7.1 across c and 4.8 along c). The plasmon is given for light polarised across c, where the crystal conducts best. That polarisation's ε₁ first rises through zero at 2.20 eV, but with an ε₂ of 19 that is too damped to count as a plasmon. The lowest zero that is sharp, or has little loss, is the plasmon at 21.70 eV.", "For light polarised across c, the ε₂ of the transitions between bands is already over 1 at 0.3 eV, the lowest energy that is looked at, so no onset is given. A clear window, in which it stays under 1 just above the plasmon, is looked for only where the plasmon lies under 5 eV.", "At 633 nm, by axis, ε is −3.5 + 19i across c and 1.1 + 21i along c. Depending on the polarisation, it reflects 57% across c and 54% along c, a contrast of 3 points.", "The absorption of a small sphere of it in water has no strong, clear peak between 0.5 and 5 eV, but rises to 33 μm² per μm³ by 5 eV. The sphere's plasmon needs ε₁ near −3.5 and a small ε₂.", "From 1.85 eV to 2.19 eV, ε₁ is negative for one polarisation and positive for another, and that is the widest of several such stretches. But to count as hyperbolic it has to be larger in size than ε₂ in both, and no such range is 0.05 eV wide. Within that stretch it comes nearest at 2.06 eV, where ε is −1.9 + 19i across c and 2.0 + 21i along c.", "The remaining notes are on the crystal's structure and ground state.", "The magnetic order is undecided, since the lowest states are too close to rank with confidence."]}, "run_times": {"this_property": ["r²SCAN single point with independent-particle optics (8 atoms, 1,734 k-points, 867-point k-mesh for the optics, 136 bands, k·p interpolation between the k-points, spin-polarised): 2.3 min on 16 vCPUs (Intel Xeon)."]}}